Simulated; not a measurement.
{"formula": "Rb2GdYSe4", "space_group": "P-3m1", "property": "altermagnetism and spin splitting", "method": {"name": "r²SCAN+rVV10", "program": "dft", "known_error": "Its classing of a given order agreed with a second analysis for all 137 antiferromagnets in our tests, so it is as sure as the calculated order and structure."}, "notes": ["These values belong to the calculated collinear order, which may well not be the real one, and another order would have others.", "The remaining notes are on the crystal's structure and ground state.", "The gap in r²SCAN+rVV10 is typically 20 to 30% too narrow, by our tests.", "r²SCAN+rVV10 can choose the wrong magnetic order, or give one to a crystal that really has none."], "values": {"is_altermagnet": false, "largest_spin_moment_within_a_sphere_μB": 6.99}, "structure": {"cell": {"a": 4.215, "c": 15.823}, "sites": [["Rb", "2d", "1/3", "2/3", 0.2509], ["Gd", "1a", 0, 0, 0], ["Y", "1b", 0, 0, 0.5], ["Se", "2d", "1/3", "2/3", 0.5983], ["Se", "2d", "1/3", "2/3", 0.8999]], "relaxed_in": "r²SCAN+rVV10", "starting_structure": "a calculated one from the Open Quantum Materials Database"}, "ground_state": {"method": "r²SCAN+rVV10", "program": "dft", "energy_above_hull_meV_per_atom": 2, "magnetic_order": "antiferromagnetic"}, "notes_on_the_results": {"notes": ["In the calculated order, spins are opposed in 2/3 of the Gd–Gd pairs at 4.21 Å. The real crystal's pattern can be another.", "It isn't an altermagnet, since a translation takes one spin's atoms to the other's, which makes the two spins' bands the same at every k-point. None of the orders that were searched is one."]}}